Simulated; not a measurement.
{"formula": "Pt2Zn13", "space_group": "P-1", "property": "relaxed structure and formation energy", "method": {"name": "r²SCAN", "program": "dft", "known_error": "On alloys and other crystals with few anions or none in our tests, it missed measured formation enthalpies by 0.05 eV per atom and volumes by 1.5% on average. Its competing phases and elements may have used any of our builds. Put on one zero, their energies agreed within 0.13 meV per atom in nine of ten, but about one magnetic run in fifty ended in another state."}, "notes": ["DFT took every step of the relaxation. No distortion of lower symmetry was looked for, except any that an order of spins or orbitals brings, so the crystal may be unstable against one.", "The values with spin–orbit coupling rest on a further run, with no atom moved. All the others leave it out.", "The hull is built from a list of measured and predicted phases of these elements, in the same method. Most of those were relaxed by a learned potential and then loosely by DFT, which in a few left the potential's cell as it was.", "In our tests the cohesive energies of 22 transition metals missed by 0.4 eV per atom on average, and a compound carries its elements' errors in proportion.", "The states at the Fermi level are averaged over about 0.1 eV.", "A label such as Zn1 counts that element's sites, in the structure's order.", "The formation energy is relative to fcc Pt and hcp Zn."], "caution": "Some of these results are doubtful; see the notes after them.", "structure": {"cell": {"a": 5.185, "b": 6.602, "c": 6.76, "alpha": 95.01, "beta": 105.45, "gamma": 100.55}, "sites": [["Pt", "2i", 0.2829, 0.1507, 0.3737], ["Zn", "1a", 0, 0, 0], ["Zn", "2i", 0.0238, 0.6102, 0.8542], ["Zn", "2i", 0.105, 0.248, 0.7164], ["Zn", "2i", 0.2712, 0.535, 0.5205], ["Zn", "2i", 0.2433, 0.9032, 0.6655], ["Zn", "2i", 0.4526, 0.3147, 0.0804], ["Zn", "2i", 0.3688, 0.7668, 0.2309]], "relaxed_in": "r²SCAN", "before_relaxation": {"source": "a calculated one from the Alexandria database", "space_group": "P-1", "cell": {"a": 5.08, "b": 6.796, "c": 7.183, "alpha": 98.56, "beta": 107.67, "gamma": 97.36}, "sites": [["Pt", "2i", 0.2529, 0.1846, 0.3459], ["Zn", "1a", 0, 0, 0], ["Zn", "2i", 0.0462, 0.5606, 0.8479], ["Zn", "2i", 0.0465, 0.1827, 0.6407], ["Zn", "2i", 0.2773, 0.5475, 0.544], ["Zn", "2i", 0.3212, 0.9052, 0.7805], ["Zn", "2i", 0.3852, 0.3367, 0.0402], ["Zn", "2i", 0.3967, 0.7798, 0.2753]]}}, "values": {"formation_energy_eV_per_atom": -0.214, "energy_above_hull_meV_per_atom": 51, "cohesive_energy_eV_per_atom": 2.25, "band_gap_eV": 0.0, "states_at_fermi_level_per_eV_per_atom": 0.21, "unenhanced_sommerfeld_coefficient_mJ_per_K2_per_mol_of_atoms": 0.5, "density_g_per_cm3": 9.49, "volume_Å3_per_atom": 14.47, "magnetic_order": "none", "formation_energy_with_spin_orbit_eV_per_atom": -0.206, "band_gap_with_spin_orbit_eV": 0.0, "states_at_fermi_level_with_spin_orbit_per_eV_per_atom": 0.21, "dimensions_of_bonding": 3, "is_polar": false, "nearest_neighbours_Å": {"Zn–Zn": 2.53, "Pt–Zn": 2.56}, "neighbours": {"Pt": "12 Zn at 2.56 to 2.91 Å [distorted anticuboctahedron]", "Zn1": "2 Pt at 2.56 Å and 10 Zn at 2.71 to 2.95 Å", "Zn2": "10 Zn at 2.58 to 2.93 Å and 1 Pt at 2.73 Å", "Zn3": "9 Zn at 2.53 to 2.86 Å and 2 Pt at 2.78 and 2.91 Å", "Zn4": "9 Zn at 2.56 to 2.93 Å and 2 Pt at 2.66 and 2.70 Å", "Zn5": "7 Zn at 2.53 to 2.95 Å and 3 Pt (2 at 2.62 and 1 at 2.69 Å)", "Zn6": "10 Zn (8 at 2.57 to 2.78 and 2 at 3.21 to 3.27 Å) and 1 Pt at 2.61 Å", "Zn7": "11 Zn at 2.56 to 3.26 Å and 2 Pt at 2.74 and 2.79 Å"}, "shortest_distances_of_other_pairs_Å": {"Pt–Pt": 3.48}, "lowest_mixture_of_other_formulas": [{"formula": "Pt2Zn11", "space_group": "I-43m", "share_of_atoms": 0.867, "formation_energy_eV_per_atom": -0.306, "structure_is_by_analogy": true}, {"formula": "Zn", "share_of_atoms": 0.133}], "energy_above_that_mixture_meV_per_atom": 51, "lower_form_from_a_second_start": {"space_group": "P-1", "cell": {"a": 5.038, "b": 7.145, "c": 6.601, "alpha": 101.85, "beta": 104.38, "gamma": 93.91}, "sites": [["Pt", "2i", 0.2995, 0.1855, 0.3847], ["Zn", "1a", 0, 0, 0], ["Zn", "2i", 0.0031, 0.631, 0.8848], ["Zn", "2i", 0.1684, 0.3155, 0.7476], ["Zn", "2i", 0.2592, 0.5588, 0.5091], ["Zn", "2i", 0.2053, 0.9337, 0.6263], ["Zn", "2i", 0.49, 0.2449, 0.0808], ["Zn", "2i", 0.3463, 0.8118, 0.2503]]}}, "notes_on_the_results": {"notes": ["The crystal's relaxation moved far from the starting structure.", "Started from a learned potential's guess instead, DFT relaxes the crystal into another form, with space group P-1 and 14.90 Å³ per atom, which is 7 meV per atom lower, and which the energy above the hull doesn't count.", "Neighbours in that form: Pt has 11 Zn at 2.53 to 2.73 Å. Zn1 has 8 Zn at 2.59 to 2.87 Å and 2 Pt at 2.63 Å. Zn2 and Zn3 have 9 Zn at 2.53 to 3.04 Å and 1 Pt at 2.64 to 2.66 Å. Zn4 has 2 Pt at 2.63 and 2.66 Å and 9 Zn at 2.64 to 3.04 Å. Zn5 has 3 Pt (1 at 2.61, 1 at 2.70 and 1 at 2.73 Å) and 8 Zn at 2.64 to 2.87 Å. Zn6 has 7 Zn at 2.49 to 2.80 Å and 1 Pt at 2.53 Å. Zn7 has 8 Zn at 2.49 to 2.81 Å and 2 Pt at 2.61 and 2.68 Å. The shortest Pt–Pt distance is 3.78 Å.", "The other values and the later notes are of the crystal, and not of that form.", "Another structure of this formula, one from Alexandria in space group P-1 too but with its atoms arranged differently, lies 12 meV per atom above the crystal.", "No lower state came from starting with parallel or opposed spins.", "Its electrons could fill whole bands, but these overlap the next by at least 1.69 eV."]}, "run_times": {"relaxation_and_ground_state": ["The learned potential PET-MAD, first guess at the structure, which DFT may not use (15 atoms): 14 s on 4 vCPUs (Intel Xeon).", "r²SCAN single point, 18 runs: from 9 s (15 atoms, 48 k-points, spin-polarised) to 49 s (15 atoms, 480 k-points) on 16 vCPUs, summing to 5.5 min.", "r²SCAN relaxation, 6 runs (15 atoms): from 13 s (80 k-points, 6 steps) to 58 s (480 k-points, 6 steps) on 16 vCPUs, summing to 3.0 min.", "r²SCAN single point with band energies (15 atoms, 210 k-points, bands at 583 k-points): 38 s on 16 vCPUs (AMD EPYC).", "r²SCAN single point with density of states (15 atoms, 96 k-points, 768-point k-mesh for the density of states): 17 s on 16 vCPUs (AMD EPYC).", "r²SCAN+SOC single point with density of states (15 atoms, 96 k-points, 768-point k-mesh for the density of states): 99 s on 16 vCPUs (AMD EPYC).", "Together these used 3.0 vCPU-hours."]}}